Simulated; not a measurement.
{"stack_from_the_bottom_up": "B2 RuSi(110) | 4 atomic planes of Ru(0001) | B2 RuSi(110)", "subject": "The electrical resistance and the adhesion of a thin crystalline layer between two conductors, as at the floor of a via in a chip's wiring.", "series": ["Conductors on both sides of 4 atomic planes of Ru(0001) (what changes is the conductor, and with it the match of the lattices)", "Liners between two crystals of B2 RuSi(110) (what changes is the liner, which is one sheet, a film of about 1 nm, or a few such films)"], "method": {"structure": "Plane-wave PAW r²SCAN in our DFT code, at 0 K, with a smooth cutoff centred on 450 eV and no spin–orbit coupling. The slab has 220 atoms and 96 Å², with vacuum beyond it and a dipole correction. Its crystals share one plane lattice, at which each bulk was relaxed along the normal. Each lead's outer planes keep that bulk's spacing, and the upper ones move as one block. The rest was relaxed with 8 k-points in the plane and 0.2 eV of Gaussian smearing, without spin.", "search": "The learned potentials PET-MAD-XS and PET-MAD proposed forms, in 360 relaxations and short anneals. Those varied each crystal's translation and twin, and the number of each lead's atoms at its face (by whole formula units), which come from or go to its bulk. 2 of 2 independent searches ended within 0.01 J/m² of PET-MAD's lowest. r²SCAN relaxed 2 forms, and the lowest that kept both leads' crystals whole is given. The faces, their terminations and orientation, and the repeat were chosen, and not searched. The interfaces were kept sharp, so mixing and reaction weren't tried.", "resistance": "Landauer transmission at zero bias between two semi-infinite perfect crystals, from plane-wave PAW DFT in our DFT code, in r²SCAN, PBEsol and LAK (the meta-GGA of Lebeda, Aschebrock and Kümmel), all on one structure. The junction's potential comes from a slab of 380 atoms, with about 15 Å or more of each crystal, k-points that span 38 Å or more, a Gaussian smearing of 0.1 eV and no search for lower electronic states. Each crystal's potential comes from a bulk run of its own. The plane waves fade out smoothly around 450 eV in r²SCAN, 360 eV in PBEsol and 570 eV in LAK. The conductance per area, G, is averaged over the electrons' energies at 300 K, with the atoms at rest, and is summed over 58 inequivalent k-points in r²SCAN, on a fixed mesh of 14×8. With G₁ and G₂ the perfect crystals' ballistic conductances, the specific resistance is 1/G − (1/G₁ + 1/G₂)/2, a formula that takes the arriving electrons' directions to be randomised. 1 fΩ m² is 10⁻¹⁵ Ω m².", "adhesion": "The work of adhesion parts two materials. A bare lead is left with a perfect, pure face, for which any atoms come from or go to its bulk, and a film stays on its other side. The stack has the same layers from both ends, so only its upper side was parted. Each half keeps the stack's plane lattice, and was shaken and relaxed by r²SCAN, with no search for reconstructions. The energies are single points with 18 k-points and 0.15 eV of smearing, extrapolated to none, each with a search for lower electronic states, which tries other magnetic orders in r²SCAN only. PBEsol and RPBE use r²SCAN's structures, scaled evenly to their own mean volume of the two leads."}, "checks_and_errors": {"resistance": "This method missed its lab check. On sharp joins of 27 pairs of elemental metals, the main method differed from the resistances measured in cold, mostly sputtered multilayers by a factor of 1.8 on average, with 16 too high, and several off by over threefold. A magnet counted by a quarter of the sum of its two spins' resistances. Without the 4 pairs that mix most in those samples the mean factor was 1.6. Where two pairs' measurements differ by over 75%, it ordered them rightly 83% of the time. Through a layer of h-BN it was many orders of magnitude under the one measurement, whose transferred sheet may not have been in clean contact. We found no usable measurement for a conducting liner, a residue or a compound's join. As a second code, SIESTA with TBtrans repeated 88 of our smaller junctions in PBEsol, on the same structures and by the same formula. Of those, 53 had a liner or residue, and 81 were drawn at random. It gave no result on 2 more. It hadn't finished 2 more. Our DFT code's whole resistance differed from SIESTA's by a median 1.9%, and by at most 17%.", "adhesion": "Works of adhesion missed our lab check, on 12 similar pairs, nearly all with Cu. Clean cells at 0 K differed from the measurements, most of which were made hot, by 99% of their size on average (10 too high).", "our_tests_of_these_stacks": "In 12 stacks, longer leads with refined k-points moved the resistance by under 4%, but by 9% through graphene. In eight, denser k-points moved the work by under 1%. Relaxing 4 Å more of each lead moved the work by up to 3%, and the resistance by up to 4% in six joins and by 5, 9 and 21% through three crystalline films. In 11 such stacks drawn at random, a search of twice the effort from another seed found a form over 0.01 J/m² lower once, by 0.08 J/m². The match matters more: Mo(001) | TiN(001) | Mo(001) had about three times the resistance and twice the adhesion with Mo[100] along TiN[110], atom for atom, as with their cube axes aligned, at 8:9 cells. ", "limits": "The film has no vacancies or grain boundaries, and its atoms are at rest, so it lacks a real film's own resistivity, and its resistance needn't rise with its thickness. A real liner is often amorphous, off its formula or oxidised. A small repeat has no widely spaced misfit dislocations, and fixes the crystals' orientation and strain."}, "layers_in_r²SCAN": {"lower RuSi": {"crystal": "CsCl type", "surface_cells": 8, "principal_strains_in_the_plane_percent": [0.2, -0.5], "strain_along_the_normal_percent": 0.1}, "Ru": {"crystal": "hcp", "surface_cells": 15, "principal_strains_in_the_plane_percent": [1.1, -0.3], "height_from_its_lowest_atom_to_its_highest_A": 6.69, "mean_and_largest_distance_of_an_atom_from_its_crystal's_site_A": [0.07, 0.17], "least_angle_between_its_closest_rows_and_those_of_the_crystal_below_deg": 0}, "upper RuSi": {"crystal": "CsCl type", "surface_cells": 8, "principal_strains_in_the_plane_percent": [0.2, -0.5], "strain_along_the_normal_percent": 0.1, "least_angle_between_its_closest_rows_and_those_of_the_crystal_below_deg": 0}, "atoms_added_to_the_lower_and_the_upper_lead's_perfect_face": [0, 0]}, "resistance": {"by_method": {"r²SCAN": {"specific_resistance_fOhm_m2": 7.38, "conductance_per_fOhm_m2": 0.1025, "perfect_crystal's_ballistic_conductance_per_fOhm_m2": 0.421, "percent_of_channels_reflected": 75.7, "change_in_the_resistance_on_every_other_k_point_percent": 0.5}, "PBEsol": {"specific_resistance_fOhm_m2": 6.78, "conductance_per_fOhm_m2": 0.1104, "perfect_crystal's_ballistic_conductance_per_fOhm_m2": 0.439, "percent_of_channels_reflected": 74.9, "change_in_the_resistance_on_every_other_k_point_percent": 4.3}, "LAK": {"specific_resistance_fOhm_m2": 7.63, "conductance_per_fOhm_m2": 0.1004, "perfect_crystal's_ballistic_conductance_per_fOhm_m2": 0.429, "percent_of_channels_reflected": 76.6, "change_in_the_resistance_on_every_other_k_point_percent": 3.2}}, "range_across_methods_as_percent_of_their_mean": 11.7, "what_it_adds_to_a_via_of_10_by_10_nm_in_r²SCAN_ohm": 73.8}, "adhesion": {"Ru | upper RuSi": {"work_of_adhesion_J_m2": {"r²SCAN": 4.02, "PBEsol": 4.39, "RPBE": 3.37}, "work_functions_of_the_parted_faces_in_r²SCAN_eV": {"lower half": 4.96, "upper half": 4.97}}}, "with_copper_for_comparison": {"Cu(111) | 4 atomic planes of Ru(0001) | Cu(111)": {"specific_resistance_fOhm_m2": {"r²SCAN": 1.09, "PBEsol": 1.11, "LAK": 1.06}, "work_of_adhesion_J_m2": {"r²SCAN": 3.29, "PBEsol": 3.53, "RPBE": 2.54}}}, "bonds_and_charges_in_r²SCAN": {"lower RuSi | Ru": {"spacing_of_the_two_first_layers_A": 2.2, "their_ranges_of_heights_A": [0.27, 0.28], "pairs_of_the_two_materials": {"Si-Ru": {"shortest_A": 2.43, "within_3.07_A": {"per_nm2": 23.0, "mean_A": 2.62}}, "Ru-Ru": {"shortest_A": 2.66, "within_3.48_A": {"per_nm2": 28.2, "mean_A": 2.87}}}, "atoms_at_the_interface": {"lower RuSi": {"Ru": {"atoms": 8, "mean_bader_charge_e": -0.67}, "Si": {"atoms": 8, "mean_bader_charge_e": 0.65}}, "Ru": {"Ru": {"atoms": 15, "mean_bader_charge_e": -0.09}}}}, "Ru | upper RuSi": {"spacing_of_the_two_first_layers_A": 2.2, "their_ranges_of_heights_A": [0.28, 0.27], "pairs_of_the_two_materials": {"Ru-Si": {"shortest_A": 2.43, "within_3.07_A": {"per_nm2": 23.0, "mean_A": 2.62}}, "Ru-Ru": {"shortest_A": 2.66, "within_3.48_A": {"per_nm2": 28.2, "mean_A": 2.86}}}, "atoms_at_the_interface": {"Ru": {"Ru": {"atoms": 15, "mean_bader_charge_e": -0.09}}, "upper RuSi": {"Si": {"atoms": 8, "mean_bader_charge_e": 0.65}, "Ru": {"atoms": 8, "mean_bader_charge_e": -0.67}}}}, "the leads' deeper relaxed planes": {"lower RuSi": {"Ru": {"atoms": 16, "mean_bader_charge_e": -0.77}, "Si": {"atoms": 16, "mean_bader_charge_e": 0.84}}, "upper RuSi": {"Si": {"atoms": 16, "mean_bader_charge_e": 0.84}, "Ru": {"atoms": 16, "mean_bader_charge_e": -0.77}}}, "net_bader_charge_e_per_nm2": {"lower RuSi": 1.1, "Ru": -2.2, "upper RuSi": 1.1}}, "structure": {"about": "The relaxed slab. Its first 32 atoms and its next 32 are perfect crystal, which the lower and the upper lead continue.", "cell_A": [[7.1429, 0.0, 0.0], [2.4378, 13.3976, 0.0], [0.0, 0.0, 41.0]], "atoms_A": [["Ru", 2.406, 5.861, 8.563], ["Ru", 4.801, 9.211, 8.563], ["Ru", 7.196, 12.56, 8.563], ["Ru", 7.154, 2.512, 8.563], ["Ru", 4.78, 4.187, 8.563], ["Ru", 7.175, 7.536, 8.563], ["Ru", 2.427, 10.886, 8.563], ["Ru", 2.385, 0.837, 8.563], ["Si", 4.79, 6.699, 8.563], ["Si", 7.185, 10.048, 8.563], ["Si", 0.0, 0.0, 8.563], ["Si", 2.395, 3.349, 8.563], ["Si", 7.164, 5.024, 8.563], ["Si", 2.416, 8.374, 8.563], ["Si", 4.812, 11.723, 8.563], ["Si", 4.769, 1.675, 8.563], ["Ru", 1.208, 4.187, 6.5], ["Ru", 3.603, 7.536, 6.5], ["Ru", 5.999, 10.886, 6.5], ["Ru", 5.956, 0.837, 6.5], ["Ru", 3.582, 2.512, 6.5], ["Ru", 5.977, 5.861, 6.5], ["Ru", 8.372, 9.211, 6.5], ["Ru", 3.625, 12.56, 6.5], ["Si", 3.593, 5.024, 6.5], ["Si", 5.988, 8.374, 6.5], ["Si", 8.383, 11.723, 6.5], ["Si", 1.198, 1.675, 6.5], ["Si", 5.967, 3.349, 6.5], ["Si", 1.219, 6.699, 6.5], ["Si", 3.614, 10.048, 6.5], ["Si", 3.571, 0.0, 6.5], ["Si", 6.393, 3.163, 31.674], ["Si", 1.645, 6.512, 31.674], ["Si", 4.04, 9.861, 31.674], ["Si", 6.435, 13.211, 31.674], ["Si", 1.624, 1.488, 31.674], ["Si", 4.019, 4.837, 31.674], ["Si", 6.414, 8.187, 31.674], ["Si", 8.809, 11.536, 31.674], ["Ru", 4.008, 2.325, 31.674], ["Ru", 6.404, 5.675, 31.674], ["Ru", 1.656, 9.024, 31.674], ["Ru", 4.051, 12.374, 31.674], ["Ru", 6.382, 0.651, 31.674], ["Ru", 1.634, 4.0, 31.674], ["Ru", 4.03, 7.349, 31.674], ["Ru", 6.425, 10.699, 31.674], ["Si", 7.59, 4.837, 33.737], ["Si", 2.843, 8.187, 33.737], ["Si", 5.238, 11.536, 33.737], ["Si", 5.195, 1.488, 33.737], ["Si", 2.821, 3.163, 33.737], ["Si", 5.217, 6.512, 33.737], ["Si", 7.612, 9.861, 33.737], ["Si", 2.864, 13.211, 33.737], ["Ru", 5.206, 4.0, 33.737], ["Ru", 7.601, 7.349, 33.737], ["Ru", 2.853, 10.699, 33.737], ["Ru", 2.811, 0.651, 33.737], ["Ru", 0.437, 2.325, 33.737], ["Ru", 2.832, 5.675, 33.737], ["Ru", 5.227, 9.024, 33.737], ["Ru", 7.622, 12.374, 33.737], ["Ru", 5.972, 10.948, 14.666], ["Ru", 5.98, 0.775, 14.665], ["Ru", 1.281, 4.096, 14.675], ["Ru", 3.569, 7.607, 14.654], ["Ru", 8.317, 9.297, 14.64], ["Ru", 3.62, 12.552, 14.694], ["Ru", 3.643, 2.423, 14.668], ["Ru", 6.009, 5.844, 14.667], ["Si", 8.361, 11.734, 14.77], ["Si", 1.216, 1.644, 14.884], ["Si", 3.642, 5.015, 14.844], ["Si", 5.96, 8.396, 14.855], ["Si", 3.585, 10.067, 14.819], ["Si", 3.567, -0.004, 14.796], ["Si", 6.029, 3.318, 14.91], ["Si", 1.23, 6.71, 14.821], ["Ru", 4.81, 9.225, 12.652], ["Ru", 7.197, 12.556, 12.623], ["Ru", 7.159, 2.503, 12.659], ["Ru", 2.414, 5.857, 12.679], ["Ru", 7.181, 7.54, 12.661], ["Ru", 2.436, 10.902, 12.633], ["Ru", 2.383, 0.819, 12.648], ["Ru", 4.786, 4.18, 12.669], ["Si", 7.16, 10.047, 12.658], ["Si", 0.012, 0.005, 12.667], ["Si", 2.435, 3.339, 12.695], ["Si", 4.796, 6.697, 12.734], ["Si", 2.395, 8.377, 12.688], ["Si", 4.801, 11.723, 12.662], ["Si", 4.801, 1.678, 12.672], ["Si", 7.196, 5.012, 12.729], ["Ru", 3.605, 7.535, 10.613], ["Ru", 5.999, 10.886, 10.591], ["Ru", 5.957, 0.837, 10.597], ["Ru", 1.215, 4.185, 10.612], ["Ru", 5.981, 5.859, 10.612], ["Ru", 8.375, 9.214, 10.601], ["Ru", 3.626, 12.563, 10.591], ["Ru", 3.584, 2.507, 10.608], ["Si", 5.986, 8.366, 10.631], ["Si", 8.384, 11.723, 10.613], ["Si", 1.198, 1.68, 10.629], ["Si", 3.604, 5.024, 10.643], ["Si", 1.22, 6.694, 10.64], ["Si", 3.617, 10.043, 10.621], ["Si", 3.568, 0.004, 10.617], ["Si", 5.978, 3.353, 10.638], ["Ru", 7.212, 12.6, 16.771], ["Ru", 4.728, 11.684, 16.993], ["Ru", 2.202, 10.807, 16.789], ["Ru", 6.8, 9.885, 16.963], ["Ru", 4.241, 8.988, 16.945], ["Ru", 1.688, 8.101, 16.963], ["Ru", 6.235, 7.23, 17.027], ["Ru", 3.676, 6.34, 17.035], ["Ru", 1.082, 5.483, 16.993], ["Ru", 5.686, 4.592, 17.053], ["Ru", 3.118, 3.726, 16.948], ["Ru", 0.598, 2.821, 16.992], ["Ru", 5.204, 1.933, 16.966], ["Ru", 2.662, 1.0, 16.861], ["Ru", 0.144, 0.14, 16.992], ["Ru", 5.756, 0.408, 19.048], ["Ru", 5.684, 12.899, 19.012], ["Ru", 3.132, 12.022, 19.039], ["Ru", 7.75, 11.112, 19.004], ["Ru", 5.203, 10.231, 19.059], ["Ru", 2.649, 9.327, 19.026], ["Ru", 7.245, 8.431, 19.079], ["Ru", 4.689, 7.53, 19.091], ["Ru", 2.121, 6.623, 19.095], ["Ru", 6.721, 5.743, 19.131], ["Ru", 4.157, 4.824, 19.108], ["Ru", 1.623, 3.971, 19.108], ["Ru", 6.222, 3.052, 19.091], ["Ru", 3.682, 2.189, 19.067], ["Ru", 1.166, 1.281, 19.048], ["Ru", 7.214, 12.581, 21.129], ["Ru", 4.679, 11.729, 21.128], ["Ru", 2.116, 10.81, 21.106], ["Ru", 6.715, 9.93, 21.142], ["Ru", 4.148, 9.023, 21.146], ["Ru", 1.592, 8.121, 21.158], ["Ru", 6.188, 7.226, 21.211], ["Ru", 3.633, 6.322, 21.177], ["Ru", 1.087, 5.441, 21.233], ["Ru", 5.704, 4.53, 21.197], ["Ru", 3.153, 3.653, 21.224], ["Ru", 0.643, 2.748, 21.189], ["Ru", 5.233, 1.874, 21.189], ["Ru", 2.717, 0.966, 21.17], ["Ru", 0.177, 0.103, 21.145], ["Ru", 5.801, 0.333, 23.245], ["Ru", 5.719, 12.826, 23.289], ["Ru", 3.15, 11.96, 23.183], ["Ru", 7.754, 11.069, 23.243], ["Ru", 5.161, 10.212, 23.202], ["Ru", 2.602, 9.322, 23.21], ["Ru", 7.149, 8.451, 23.274], ["Ru", 4.596, 7.563, 23.293], ["Ru", 2.036, 6.667, 23.273], ["Ru", 6.636, 5.745, 23.449], ["Ru", 4.109, 4.868, 23.243], ["Ru", 1.625, 3.952, 23.465], ["Ru", 6.255, 3.015, 23.245], ["Ru", 3.738, 2.155, 23.376], ["Ru", 1.195, 1.222, 23.272], ["Si", 5.198, 11.538, 25.393], ["Si", 5.185, 1.512, 25.353], ["Si", 7.622, 4.82, 25.467], ["Si", 2.879, 8.158, 25.381], ["Si", 7.61, 9.843, 25.416], ["Si", 2.809, 13.235, 25.327], ["Si", 2.835, 3.161, 25.441], ["Si", 5.256, 6.487, 25.419], ["Ru", 2.831, 10.709, 25.57], ["Ru", 2.759, 0.732, 25.569], ["Ru", 5.22, 4.002, 25.543], ["Ru", 7.666, 7.257, 25.597], ["Ru", 5.271, 8.946, 25.583], ["Ru", 7.558, 12.457, 25.562], ["Ru", 7.565, 2.381, 25.572], ["Ru", 2.869, 5.607, 25.571], ["Si", 6.402, 13.216, 27.542], ["Si", 6.388, 3.152, 27.57], ["Si", 1.678, 6.508, 27.579], ["Si", 4.042, 9.858, 27.504], ["Si", 8.785, 11.542, 27.508], ["Si", 1.598, 1.48, 27.564], ["Si", 4.037, 4.832, 27.575], ["Si", 6.443, 8.179, 27.549], ["Ru", 4.051, 12.375, 27.568], ["Ru", 4.017, 2.339, 27.589], ["Ru", 6.402, 5.653, 27.604], ["Ru", 1.656, 9.015, 27.576], ["Ru", 6.424, 10.698, 27.558], ["Ru", 6.383, 0.654, 27.578], ["Ru", 1.641, 3.999, 27.614], ["Ru", 4.028, 7.329, 27.585], ["Si", 5.199, 1.479, 29.608], ["Si", 7.593, 4.834, 29.625], ["Si", 2.849, 8.191, 29.606], ["Si", 5.23, 11.534, 29.594], ["Si", 2.857, 13.204, 29.599], ["Si", 2.829, 3.156, 29.62], ["Si", 5.218, 6.514, 29.616], ["Si", 7.615, 9.864, 29.597], ["Ru", 2.812, 0.653, 29.629], ["Ru", 5.209, 3.995, 29.646], ["Ru", 7.602, 7.344, 29.636], ["Ru", 2.854, 10.698, 29.625], ["Ru", 7.619, 12.372, 29.625], ["Ru", 0.439, 2.322, 29.639], ["Ru", 2.836, 5.671, 29.646], ["Ru", 5.23, 9.022, 29.624]]}, "run_times": ["r²SCAN relaxation of a bulk crystal, in our DFT code (2 atoms): 12 s on 16 vCPUs (AMD EPYC).", "r²SCAN relaxation of a bulk crystal, in our DFT code (2 atoms): 7 s on 8 vCPUs (AMD EPYC).", "r²SCAN relaxation of the bulk crystals on their common plane lattice, in our DFT code (2 atoms): 67 s on 16 vCPUs (AMD EPYC).", "search for the stack's forms with the learned potentials PET-MAD-XS and PET-MAD, 2 runs (220 atoms): 895 to 997 s each on 16 vCPUs (AMD EPYC, Intel Xeon).", "r²SCAN relaxation of the stack, in our DFT code, 2 runs (220 atoms): 943 to 1,151 s each on 32 vCPUs (AMD EPYC).", "r²SCAN single point, in our DFT code, 2 runs (140 to 220 atoms): 81 to 139 s each on one H100.", "r²SCAN relaxation of one of the parted halves, in our DFT code (140 atoms): 16 s on one H100.", "PBEsol relaxation of a bulk crystal, in our DFT code (2 atoms): 16 s on 16 vCPUs (Intel Xeon).", "PBEsol single point, in our DFT code (140 atoms): 1,113 s on 32 vCPUs (Intel Xeon).", "RPBE relaxation of a bulk crystal, in our DFT code (2 atoms): 17 s on 16 vCPUs (Intel Xeon).", "RPBE single point, in our DFT code (140 atoms): 792 s on 32 vCPUs (Intel Xeon).", "r²SCAN relaxation of one of the parted halves, in our DFT code (80 atoms): 89 s on 16 vCPUs (AMD EPYC).", "r²SCAN single point, in our DFT code (80 atoms): 1,731 s on 16 vCPUs (Intel Xeon).", "PBEsol single point, in our DFT code (80 atoms): 529 s on 16 vCPUs (Intel Xeon).", "RPBE single point, in our DFT code (80 atoms): 493 s on 16 vCPUs (Intel Xeon).", "PBEsol single point, in our DFT code (220 atoms): 48 s on one H100.", "RPBE single point, in our DFT code (220 atoms): 45 s on one H100.", "r²SCAN transmission in our DFT code (380 atoms): 204 s on one H100.", "PBEsol transmission in our DFT code (380 atoms): 197 s on one H100.", "LAK transmission in our DFT code (380 atoms): 267 s on one H100."]}